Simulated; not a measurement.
{"formula": "FeIr2", "space_group": "Cmcm", "property": "magnetic moments under pressure", "method": {"name": "r²SCAN, from cells of slightly less and more volume with the shape and atoms relaxed, at 0 K", "program": "dft", "known_error": "In our tests of r²SCAN on three strongly magnetic metals, the net moment's fall with pressure was within 12% of the measured one in two of them, but three times too small in YFe₂, and in 29 crystals whose d ln m/d ln V was 1 or more, another meta-GGA found no magnetic order in half, and typically differed by a factor of two in the rest."}, "notes": ["The values leave out spin–orbit coupling.", "The remaining notes are on the crystal's structure and ground state.", "r²SCAN puts the magnetic metals Cr, Fe and Co too low in energy beside many of their compounds, so one that has been made can seem unstable, most of all where that element is among its competing phases.", "A non-collinear magnetic order, of which none was calculated, may be lower.", "r²SCAN can give a metal moments that are too large, or that the real one lacks, and can choose the wrong order."], "caution": "The crystal's structure or ground state is in some doubt; see the notes after the results.", "structure": {"cell": {"a": 2.724, "b": 13.809, "c": 4.331}, "sites": [["Fe", "4c", 0, 0.1082, 0.25], ["Ir", "4c", 0, 0.4422, 0.25], ["Ir", "4c", 0, 0.7738, 0.25]], "relaxed_in": "r²SCAN", "starting_structure": "a calculated one from the Alexandria database"}, "values": {"log_moment_slope_with_log_volume": 1.01, "hydrostatic_bulk_modulus_GPa": 280}, "ground_state": {"method": "r²SCAN", "program": "dft", "energy_above_hull_meV_per_atom": 96, "magnetic_order": "antiferromagnetic"}, "notes_on_the_results": {"notes": ["With 2% less and more volume (steps of 0.02 in ln V), and the shape and atoms relaxed, in the same magnetic order, the pressure changes by +5.87 and −5.34 GPa, which is a bulk modulus of 280 GPa. Each 1% of volume changes a by 0.31%, b by 0.33% and c by 0.35%.", "The integral of the spin density's size, which is 1.21 μB per atom, changes by −2.06% when squeezed and by +1.96% when stretched, so d ln m/d ln V is 1.01.", "The remaining notes are on the crystal's structure and ground state.", "Another structure of this formula, one from Alexandria in space group C2/m, lies 46 meV per atom below the crystal.", "In its magnetic order, a distortion strains the crystal by up to 0.2% and shifts atoms by up to 0.02 Å, which is averaged out in the structure that is given."]}, "run_times": {"this_property": ["r²SCAN relaxation in a fixed cell, 9 runs (12 atoms, 540 k-points, spin-polarised): from 38 s (4 steps) to 1.7 min (3 steps) on 16 vCPUs, summing to 8.2 min."]}}